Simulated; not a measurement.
{"series": "β-Hydride elimination from iPr in M(iPr)Cl3, in the gas", "what_changes": "the central atom, M", "about": "These values are gathered from the members' own records, and the series may have further members that aren't given here. A pair of members is compared in the methods that have both. The methods disagree on it if two put it in opposite orders, each by more than any stated margin, and it's otherwise too close to tell if one is within that margin. Signs are counted likewise. A percentage is null where the mean size is within the margin. Agreement between methods doesn't show that they're right.", "quantities": [{"quantity": "the reaction's enthalpy at 298 K, in kJ/mol", "methods_and_checks": ["Single points, in Gaussian bases, on PBE0-D3(BJ) structures, with shared vibrational and spin–orbit terms. CCSD(T) is in a triple-zeta basis, with MP2's correction to quadruple zeta. A member may never have been made. The check that follows covers only the members that are marked as within it. On 16 measured enthalpies of reductive elimination (of H2, CH4, SiH4 or a halogen, mostly from groups 13 and 14), ωB97M-V is off by a mean of 11 kJ/mol (3.7%), and passes the marks that were set beforehand."], "members": [{"member": "Ti(iPr)Cl3", "ωB97M-V": 136.3, "PBE0-D3(BJ)": 153.5, "r²SCAN-D4": 148.7, "ωB97M(2)": 143.5, "CCSD(T)": 143.9}, {"member": "Zr(iPr)Cl3", "ωB97M-V": 123.4, "PBE0-D3(BJ)": 140.2, "r²SCAN-D4": 134.5, "ωB97M(2)": 128.3, "CCSD(T)": 125.5}, {"member": "Hf(iPr)Cl3", "ωB97M-V": 119.8, "PBE0-D3(BJ)": 134.8, "r²SCAN-D4": 129.7, "ωB97M(2)": 126.8, "CCSD(T)": 120.9}, {"member": "Si(iPr)Cl3", "ωB97M-V": 137.9, "PBE0-D3(BJ)": 147.9, "r²SCAN-D4": 138.2, "ωB97M(2)": 138.5, "CCSD(T)": 132.2}, {"member": "Ge(iPr)Cl3", "ωB97M-V": 134.8, "PBE0-D3(BJ)": 145.6, "r²SCAN-D4": 137.7, "ωB97M(2)": 137.8, "CCSD(T)": 134.9}, {"member": "Sn(iPr)Cl3", "ωB97M-V": 122.1, "PBE0-D3(BJ)": 135.0, "r²SCAN-D4": 127.4, "ωB97M(2)": 126.2, "CCSD(T)": 124.9}], "agreement": {"margin": 4.0, "all methods": {"on_each_member's_sign": {"agree": 6, "disagree": 0}, "on_each_pair's_order": {"agree": 7, "disagree": 0, "too_close_to_tell": 8}}, "PBE0-D3(BJ) against ωB97M-V": {"on_each_member's_sign": {"agree": 6, "disagree": 0}, "on_each_pair's_order": {"agree": 9, "disagree": 0, "too_close_to_tell": 6}, "mean_difference": 13.8, "mean_absolute_difference_as_percent_of_the_mean_size": 10.7, "mean_absolute_difference_in_changes_between_members_as_percent_of_their_mean_size": 38.8}, "r²SCAN-D4 against ωB97M-V": {"on_each_member's_sign": {"agree": 6, "disagree": 0}, "on_each_pair's_order": {"agree": 7, "disagree": 0, "too_close_to_tell": 8}, "mean_difference": 6.98, "mean_absolute_difference_as_percent_of_the_mean_size": 5.4, "mean_absolute_difference_in_changes_between_members_as_percent_of_their_mean_size": 62.1}, "ωB97M(2) against ωB97M-V": {"on_each_member's_sign": {"agree": 6, "disagree": 0}, "on_each_pair's_order": {"agree": 9, "disagree": 0, "too_close_to_tell": 6}, "mean_difference": 4.47, "mean_absolute_difference_as_percent_of_the_mean_size": 3.5, "mean_absolute_difference_in_changes_between_members_as_percent_of_their_mean_size": 31.7}, "CCSD(T) against ωB97M-V": {"on_each_member's_sign": {"agree": 6, "disagree": 0}, "on_each_pair's_order": {"agree": 9, "disagree": 0, "too_close_to_tell": 6}, "mean_difference": 1.33, "mean_absolute_difference_as_percent_of_the_mean_size": 2.5, "mean_absolute_difference_in_changes_between_members_as_percent_of_their_mean_size": 52.3}}}, {"quantity": "the saddle point's enthalpy over the separate reactants at 298 K, in kJ/mol", "methods_and_checks": ["Single points, in Gaussian bases, on PBE0-D3(BJ) structures, with shared vibrational and spin–orbit terms. CCSD(T) is in a triple-zeta basis, with MP2's correction to quadruple zeta. A member may never have been made. The check that follows covers only the members that are marked as within it. A check on 9 measured activation energies (of β-hydride elimination from alkyls of B, Al and Ga, and of the decay of SiH4, Si2H6 and GeH4) missed its marks, as only 5 gave a saddle in PBE0. With ωB97M-V added for such saddles, 9 of the same cases give one, and ωB97M-V is off by a mean of 10 kJ/mol (6.3%), and most on Si2H6, whose saddle lies under its products. Its changes between like molecules are 83% off, and too few are clear for a verdict."], "members": [{"member": "Ti(iPr)Cl3", "note": "In enthalpy the saddle lies below the separate products, so parting those takes more than this barrier.", "ωB97M-V": 133.9, "PBE0-D3(BJ)": 136.3, "r²SCAN-D4": 133.8, "ωB97M(2)": 135.6, "CCSD(T)": 135.4}, {"member": "Zr(iPr)Cl3", "note": "In enthalpy the saddle lies below the separate products, so parting those takes more than this barrier.", "ωB97M-V": 115.0, "PBE0-D3(BJ)": 117.8, "r²SCAN-D4": 113.2, "ωB97M(2)": 118.6, "CCSD(T)": 117.2}, {"member": "Hf(iPr)Cl3", "ωB97M-V": 125.1, "PBE0-D3(BJ)": 126.5, "r²SCAN-D4": 122.9, "ωB97M(2)": 127.6, "CCSD(T)": 128.3}, {"member": "Si(iPr)Cl3", "ωB97M-V": 342.3, "PBE0-D3(BJ)": 331.8, "r²SCAN-D4": 324.5, "ωB97M(2)": 350.2, "CCSD(T)": 348.7}, {"member": "Ge(iPr)Cl3", "ωB97M-V": 360.5, "PBE0-D3(BJ)": 351.1, "r²SCAN-D4": 342.1, "ωB97M(2)": 367.6, "CCSD(T)": 366.3}, {"member": "Sn(iPr)Cl3", "ωB97M-V": 315.2, "PBE0-D3(BJ)": 308.7, "r²SCAN-D4": 297.8, "ωB97M(2)": 320.4, "CCSD(T)": 320.3}], "agreement": {"margin": 4.0, "all methods": {"on_each_member's_sign": {"agree": 6, "disagree": 0}, "on_each_pair's_order": {"agree": 15, "disagree": 0}}, "PBE0-D3(BJ) against ωB97M-V": {"on_each_member's_sign": {"agree": 6, "disagree": 0}, "on_each_pair's_order": {"agree": 15, "disagree": 0}, "mean_difference": -3.3, "mean_absolute_difference_as_percent_of_the_mean_size": 2.4, "mean_absolute_difference_in_changes_between_members_as_percent_of_their_mean_size": 5.3}, "r²SCAN-D4 against ωB97M-V": {"on_each_member's_sign": {"agree": 6, "disagree": 0}, "on_each_pair's_order": {"agree": 15, "disagree": 0}, "mean_difference": -9.62, "mean_absolute_difference_as_percent_of_the_mean_size": 4.1, "mean_absolute_difference_in_changes_between_members_as_percent_of_their_mean_size": 7.5}, "ωB97M(2) against ωB97M-V": {"on_each_member's_sign": {"agree": 6, "disagree": 0}, "on_each_pair's_order": {"agree": 15, "disagree": 0}, "mean_difference": 4.67, "mean_absolute_difference_as_percent_of_the_mean_size": 2.0, "mean_absolute_difference_in_changes_between_members_as_percent_of_their_mean_size": 2.3}, "CCSD(T) against ωB97M-V": {"on_each_member's_sign": {"agree": 6, "disagree": 0}, "on_each_pair's_order": {"agree": 15, "disagree": 0}, "mean_difference": 4.03, "mean_absolute_difference_as_percent_of_the_mean_size": 1.7, "mean_absolute_difference_in_changes_between_members_as_percent_of_their_mean_size": 1.8}}}]}